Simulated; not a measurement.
{"material": "amorphous B₃₅C₂₈N₂₅H₁₂ at 3.049 g/cm³", "family": "covalent amorphous films", "design": {"base": "B", "second": "H", "second_percent": 12, "third": "C", "third_percent": 28, "fourth": "N", "fourth_percent": 25, "packing": 96}, "nominal_atomic_percent": {"B": 35.0, "C": 28.0, "H": 12.0, "N": 25.0}, "method": "One cell of this glass, which learned potentials quenched from the melt and DFT then relaxed. One cell's values scatter about the glass's. Springs hindered gas molecules from forming while it was hot, and where there is Si they also hinder any O from bonding to C or H. The density is an input. So fast a quench leaves far more dangling bonds than a real film has, and the composition may really crystallise or unmix. VASP then calculated the cells in r²SCAN+rVV10 at one k-point, without spin. A cell counts as relaxed if no force is over 0.15 eV/Å. A learned potential proposes how the ions follow a strain or a field, and directions in which it slides are pinned. That can leave one cell's modulus a fifth too high. The moduli are Voigt's averages, an upper bound. Neighbours are counted within 0.4 Å of the sum of their covalent radii but not across four-membered rings, and their means are over the atoms other than hydrogen. The mean bond length averages each kind of bond's median, and leaves out bonds to hydrogen. The formation energy is from the elements' crystals and molecules, whose runs had their own cutoff and k-meshes, with no correction. The electrons' responses are plain r²SCAN's. The spectrum is of independent electrons on a finer mesh, with the empty bands raised by HSE06's shift. The index is at 633 nm, from ε∞ in a finite field, with that spectrum's dispersion. A defect's absorption can pull a cell's index below √ε∞.", "check_against_measurements": {"summary": "Against measurements on deposited films, at their measured densities, this method's mean error, and its root-mean-square error in a change, were: Young's modulus 15% high and 31% (9 cases, and 4 with no value); index 31% high and 76% (10 cases, and 7 with no value); dielectric constant κ 4% low and 23% (13 cases, and 1 with no value). Over amorphous materials of all sorts, they were 1% high and 2% for 50 bond lengths, and 1% high and 13% for 53 coordination numbers. The index did no better than predicting no change. No formation energy or thermal conductivity was compared.", "properties": {"Young's modulus": {"bar": "missed, with an error in a change of 31%, against a bar of 22% and 143% for predicting no change", "least_change_taken_as_resolved": "37%"}, "dielectric constant κ": {"bar": "missed, with an error in a change of 23%, against a bar of 15% and 40% for predicting no change", "least_change_taken_as_resolved": "27%"}, "mean bond length": {"bar": "missed, with an error in a change of 2.7% among films, against a bar of 2% and 22% for predicting no change", "least_change_taken_as_resolved": "4%"}, "mean coordination number": {"bar": "missed, with an error in a change of 13% (15% among films), against a bar of 10% and 69% for predicting no change", "least_change_taken_as_resolved": "17%"}}, "failed": {"refractive index": "an error in a change of 76%, against a bar of 3.5% and 18% for predicting no change"}}, "atoms_in_the_cell": {"B": 38, "C": 30, "H": 13, "N": 27}, "density_g_per_cm3": 3.049, "youngs_modulus_gpa": 534.102, "mean_coordination": 3.958, "mean_bond_length_angstrom": 1.54, "formation_energy_ev_per_atom": -0.099, "pressure_gpa": 31.711, "refractive_index": 2.524, "bulk_modulus_gpa": 342.842, "shear_modulus_gpa": 215.302, "electronic_dielectric_constant": 5.668, "hse06_gap_between_levels_at_gamma_ev": 2.506, "failures": [], "structure_from_the_learned_potential": {"cubic_cell_side_angstrom": 8.586, "positions_angstrom": {"B": [[5.862, 6.435, 8.301], [3.749, 7.047, 3.28], [0.967, 2.927, 1.71], [7.111, 6.771, 6.145], [2.125, 2.25, 7.048], [6.486, 3.855, 1.377], [3.792, 4.45, 4.024], [0.236, 7.844, 4.391], [8.58, 4.737, 1.619], [1.667, 0.147, 8.316], [5.325, 2.303, 6.931], [4.784, 6.599, 4.674], [3.376, 6.906, 0.04], [5.069, 0.4, 5.878], [3.171, 6.3, 5.684], [1.718, 4.439, 6.495], [1.074, 3.996, 4.026], [6.847, 0.35, 7.539], [0.31, 8.585, 6.038], [5.014, 4.662, 6.408], [7.667, 3.05, 3.358], [4.475, 5.301, 1.56], [7.937, 4.61, 5.489], [0.965, 6.751, 6.661], [2.353, 1.422, 2.105], [5.136, 8.41, 2.385], [5.967, 3.625, 4.949], [4.628, 1.861, 3.651], [4.416, 2.816, 0.538], [7.105, 0.725, 3.921], [7.456, 1.871, 5.659], [4.785, 0.004, 8.268], [5.29, 2.976, 2.615], [2.537, 0.539, 6.519], [8.038, 6.91, 8.386], [7.54, 7.798, 2.134], [1.19, 6.971, 1.105], [0.883, 1.013, 4.606]], "C": [[2.455, 3.505, 3.841], [4.173, 3.415, 6.825], [3.476, 1.531, 0.772], [6.064, 0.051, 4.84], [6.238, 6.523, 3.636], [3.375, 1.349, 4.377], [7.926, 1.375, 8.184], [7.436, 5.326, 6.729], [7.014, 5.183, 1.898], [2.473, 7.784, 3.697], [6.126, 7.246, 2.283], [0.376, 3.662, 0.388], [0.351, 0.632, 0.462], [6.805, 5.319, 3.339], [3.405, 7.575, 4.856], [6.199, 4.987, 7.528], [3.642, 0.316, 5.467], [6.124, 7.16, 4.979], [4.746, 0.582, 1.072], [2.101, 4.926, 0.493], [8.494, 7.805, 0.961], [2.634, 1.301, 8.067], [2.244, 0.68, 3.55], [5.903, 6.146, 1.315], [1.068, 4.623, 8.011], [0.062, 5.748, 7.657], [2.659, 2.526, 4.997], [7.932, 2.959, 8.174], [6.585, 3.715, 8.419], [2.873, 3.321, 6.27]], "H": [[3.861, 3.519, 7.934], [2.68, 5.456, 2.537], [2.364, 3.936, 0.784], [1.494, 6.208, 4.506], [6.23, 1.884, 0.14], [3.874, 5.061, 8.152], [1.031, 6.504, 2.985], [3.984, 7.896, 2.476], [8.219, 3.157, 7.148], [0.335, 0.996, 2.422], [3.23, 3.267, 1.992], [5.871, 4.592, 5.611], [5.604, 1.224, 1.242]], "N": [[1.435, 8.193, 6.903], [3.411, 5.514, 0.349], [4.525, 7.246, 7.93], [5.417, 0.744, 7.184], [8.002, 8.347, 3.326], [6.925, 7.435, 7.61], [2.279, 7.618, 0.513], [0.268, 3.718, 2.824], [8.057, 1.867, 4.328], [0.682, 4.295, 5.333], [0.822, 1.405, 1.622], [4.189, 5.37, 5.269], [1.312, 6.968, 3.847], [1.605, 1.757, 5.716], [4.797, 3.847, 1.497], [1.27, 5.598, 1.51], [7.941, 0.954, 6.675], [5.634, 0.725, 3.555], [6.319, 2.583, 5.875], [7.141, 4.275, 4.245], [2.087, 5.882, 6.34], [8.428, 7.213, 5.67], [3.658, 5.566, 2.855], [2.417, 2.935, 2.47], [5.668, 2.63, 8.326], [4.909, 3.415, 3.996], [6.717, 2.715, 2.283]]}}, "structure_relaxed_by_dft": {"cubic_cell_side_angstrom": 8.586, "positions_angstrom": {"B": [[5.838, 6.426, 8.291], [3.75, 7.064, 3.238], [0.997, 2.904, 1.751], [7.11, 6.783, 6.147], [2.116, 2.22, 7.029], [7.125, 3.889, 1.202], [3.772, 4.456, 3.978], [0.227, 7.846, 4.364], [0.023, 4.763, 1.729], [1.643, 0.156, 8.34], [5.327, 2.299, 6.967], [4.788, 6.567, 4.659], [3.348, 6.917, 0.028], [5.066, 0.346, 5.928], [3.159, 6.269, 5.694], [1.695, 4.422, 6.515], [1.106, 4.001, 4.069], [6.843, 0.348, 7.551], [0.308, 8.563, 6.038], [4.999, 4.617, 6.386], [7.713, 3.054, 3.382], [4.45, 5.284, 1.51], [7.929, 4.603, 5.502], [0.944, 6.738, 6.674], [2.37, 1.427, 2.108], [5.059, 8.389, 2.398], [5.956, 3.587, 4.909], [4.672, 1.841, 3.891], [4.419, 2.804, 0.521], [7.101, 0.714, 3.919], [7.414, 1.808, 5.633], [4.8, 0.016, 8.297], [5.541, 3.308, 2.452], [2.559, 0.495, 6.598], [8.025, 6.914, 8.397], [7.505, 7.764, 2.125], [1.173, 6.973, 1.113], [0.896, 1.015, 4.608]], "C": [[2.479, 3.51, 3.859], [4.169, 3.401, 6.858], [3.483, 1.539, 0.76], [6.068, 0.073, 4.859], [6.184, 6.521, 3.65], [3.375, 1.372, 4.473], [7.924, 1.35, 8.168], [7.421, 5.334, 6.71], [7.008, 5.25, 1.927], [2.477, 7.781, 3.725], [6.072, 7.253, 2.28], [0.32, 3.624, 0.426], [0.342, 0.621, 0.481], [6.79, 5.322, 3.35], [3.388, 7.568, 4.868], [6.167, 4.998, 7.484], [3.637, 0.281, 5.512], [6.089, 7.185, 5.004], [4.747, 0.607, 1.093], [2.077, 4.91, 0.493], [8.478, 7.784, 0.977], [2.637, 1.285, 8.06], [2.276, 0.695, 3.564], [5.876, 6.129, 1.299], [1.02, 4.62, 8.037], [0.027, 5.739, 7.665], [2.631, 2.546, 5.04], [7.958, 2.904, 8.072], [6.621, 3.735, 8.342], [2.842, 3.321, 6.313]], "H": [[3.873, 3.579, 7.941], [2.661, 5.472, 2.518], [2.362, 3.924, 0.785], [1.464, 6.223, 4.524], [6.253, 1.906, 0.173], [3.816, 5.093, 8.107], [1.078, 6.482, 2.959], [3.847, 7.991, 2.42], [8.345, 3.097, 7.083], [0.316, 0.965, 2.439], [3.256, 3.336, 2.032], [5.85, 4.591, 5.539], [5.621, 1.228, 1.272]], "N": [[1.422, 8.178, 6.926], [3.372, 5.519, 0.329], [4.51, 7.263, 7.948], [5.427, 0.758, 7.213], [7.982, 8.349, 3.301], [6.916, 7.441, 7.61], [2.272, 7.633, 0.544], [0.311, 3.737, 2.867], [8.053, 1.862, 4.318], [0.668, 4.275, 5.36], [0.815, 1.4, 1.649], [4.17, 5.336, 5.236], [1.308, 6.962, 3.831], [1.56, 1.771, 5.71], [4.613, 3.811, 1.507], [1.266, 5.597, 1.525], [7.927, 0.907, 6.652], [5.599, 0.761, 3.533], [6.282, 2.55, 5.85], [7.136, 4.255, 4.243], [2.075, 5.874, 6.362], [8.427, 7.204, 5.644], [3.644, 5.593, 2.83], [2.434, 2.924, 2.493], [5.696, 2.654, 8.363], [4.952, 3.336, 3.817], [6.825, 2.772, 2.188]]}}, "run_times": ["melt and quenches on learned NEPs in LAMMPS, and an anneal on PET-MAD-S 1.6, 6 runs (108 to 109 atoms): 4,833 to 7,105 s each on 4 vCPUs (AMD EPYC, Intel Xeon).", "r²SCAN+rVV10 relaxation in VASP, 6 runs (108 to 109 atoms): 383 to 796 s each on 16 vCPUs (AMD EPYC, Intel Xeon).", "r²SCAN response to a field in VASP, 3 runs (108 atoms): 406 to 604 s each on 16 vCPUs (AMD EPYC).", "r²SCAN+rVV10 force constants in VASP (108 atoms): 702 s on 16 vCPUs (AMD EPYC).", "r²SCAN+rVV10 elastic constants in VASP, 4 runs (108 to 109 atoms): 422 to 1,240 s each on 16 vCPUs (AMD EPYC, Intel Xeon).", "HSE06 levels in VASP, 4 runs (108 to 109 atoms): 52 to 80 s each on 16 vCPUs (AMD EPYC, Intel Xeon).", "r²SCAN optical spectrum in VASP, 4 runs (108 to 109 atoms): 180 to 282 s each on 16 vCPUs (AMD EPYC, Intel Xeon).", "r²SCAN response to a field in VASP, with no result: 49 s on 16 vCPUs (Intel Xeon).", "r²SCAN+rVV10 force constants in VASP, with no result, 2 runs: 269 to 414 s each on 16 vCPUs (AMD EPYC, Intel Xeon).", "r²SCAN+rVV10 elastic constants in VASP, with no result, 2 runs: 392 to 576 s each on 16 vCPUs (AMD EPYC, Intel Xeon)."]}